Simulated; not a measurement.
{"series": "Guests making the same hops into vacancies of amorphous Ni₆₀Nb₄₀: hop 2, between sites of Nb", "what_changes": "the guest", "about": "These values are gathered from the members' own records, and the series may have further members that aren't given here. A pair of members is compared in the methods that have both. The methods disagree on it if two put it in opposite orders, each by more than any stated margin, and it's otherwise too close to tell if one is within that margin. Signs are counted likewise. A percentage is null where the mean size is within the margin. Agreement between methods doesn't show that they're right.", "quantities": [{"quantity": "the energy of putting the guest on that site, against both elements, in eV", "methods_and_checks": ["Plane-wave PAW DFT, on paths that a learned potential proposed, in cells of 100 to 120 atoms that learned potentials quenched. The other methods are single points on them, and PBEsol's and RPBE's are scaled to their own volumes. This missed its check. In 14 cases in glasses of metals alone, changes between guests in the main method's mean activation over the host's own atom were set against those in measured activation energies of diffusion (Hahn et al., 1987; Dörner and Mehrer, 1991; Sharma et al., 1994; Faupel et al., 2003). They were off by a mean of 0.28 eV, or 99% of their measured size, and 3 of the 6 over 0.3 eV had the right sign. No barrier, binding, substitution energy or vacancy's energy was checked by itself. Sites differ, and one guest's barriers in one host scatter by a median 60% of their mean."], "members": [{"member": "Li", "r²SCAN": 0.82, "PBEsol": 0.83, "RPBE": 0.67}, {"member": "Be", "r²SCAN": 0.55, "PBEsol": 0.6, "RPBE": 0.53}, {"member": "B", "note": "With no vacancy beside it, the guest slid 1.0 Å off the site.", "r²SCAN": 0.9, "PBEsol": 0.96, "RPBE": 0.95}, {"member": "Na", "r²SCAN": 2.2, "PBEsol": 2.32, "RPBE": 2.13}, {"member": "Mg", "r²SCAN": 0.41, "PBEsol": 0.42, "RPBE": 0.3}, {"member": "Al", "r²SCAN": -0.59, "PBEsol": -0.53, "RPBE": -0.55}, {"member": "Si", "r²SCAN": -0.54, "PBEsol": -0.6, "RPBE": -0.43}, {"member": "P", "r²SCAN": -0.67, "PBEsol": -0.69, "RPBE": -0.45}, {"member": "K", "r²SCAN": 4.44, "PBEsol": 4.37, "RPBE": 4.39}, {"member": "Ti", "r²SCAN": -0.48, "PBEsol": -0.47, "RPBE": -0.45}, {"member": "V", "r²SCAN": 0.24, "PBEsol": 0.42, "RPBE": 0.34}, {"member": "Cr"}, {"member": "Mn"}, {"member": "Fe"}, {"member": "Co"}, {"member": "Ni", "r²SCAN": 0.56, "PBEsol": 0.5, "RPBE": 0.43}, {"member": "Cu", "r²SCAN": 0.73, "PBEsol": 0.73, "RPBE": 0.65}, {"member": "Zn", "r²SCAN": 0.25, "PBEsol": 0.29, "RPBE": 0.25}, {"member": "Ga", "r²SCAN": -0.24, "PBEsol": -0.24, "RPBE": -0.18}, {"member": "Ge", "r²SCAN": -0.09, "PBEsol": -0.19, "RPBE": -0.05}, {"member": "Y", "r²SCAN": 0.31, "PBEsol": 0.19, "RPBE": 0.15}, {"member": "Zr", "r²SCAN": -0.48, "PBEsol": -0.52, "RPBE": -0.52}, {"member": "Mo", "r²SCAN": 0.61, "PBEsol": 0.58, "RPBE": 0.59}, {"member": "Ru", "r²SCAN": 0.3, "PBEsol": 0.38, "RPBE": 0.31}, {"member": "Rh", "r²SCAN": -0.14, "PBEsol": -0.09, "RPBE": -0.13}, {"member": "Ag", "r²SCAN": 1.09, "PBEsol": 0.96, "RPBE": 0.98}, {"member": "In", "r²SCAN": 0.3, "PBEsol": 0.34, "RPBE": 0.44}, {"member": "Sn", "r²SCAN": 0.04, "PBEsol": 0.05, "RPBE": 0.11}, {"member": "Sb", "r²SCAN": 0.19, "PBEsol": 0.12, "RPBE": 0.24}, {"member": "La", "r²SCAN": 1.21, "PBEsol": 1.0, "RPBE": 0.97}, {"member": "Hf", "r²SCAN": -0.6, "PBEsol": -0.62, "RPBE": -0.6}, {"member": "Ta", "r²SCAN": -0.09, "PBEsol": -0.1, "RPBE": -0.09}, {"member": "W", "r²SCAN": 0.81, "PBEsol": 0.73, "RPBE": 0.77}, {"member": "Re", "r²SCAN": 0.6, "PBEsol": 0.65, "RPBE": 0.66}, {"member": "Ir", "r²SCAN": -0.27, "PBEsol": -0.15, "RPBE": -0.18}, {"member": "Pt", "r²SCAN": -0.56, "PBEsol": -0.48, "RPBE": -0.49}, {"member": "Au", "r²SCAN": 0.36, "PBEsol": 0.3, "RPBE": 0.33}, {"member": "Bi", "r²SCAN": 1.31, "PBEsol": 1.15, "RPBE": 1.25}]}, {"quantity": "the guest's binding to the vacancy, positive where they attract, in eV", "methods_and_checks": ["Plane-wave PAW DFT, on paths that a learned potential proposed, in cells of 100 to 120 atoms that learned potentials quenched. The other methods are single points on them, and PBEsol's and RPBE's are scaled to their own volumes. This missed its check. In 14 cases in glasses of metals alone, changes between guests in the main method's mean activation over the host's own atom were set against those in measured activation energies of diffusion (Hahn et al., 1987; Dörner and Mehrer, 1991; Sharma et al., 1994; Faupel et al., 2003). They were off by a mean of 0.28 eV, or 99% of their measured size, and 3 of the 6 over 0.3 eV had the right sign. No barrier, binding, substitution energy or vacancy's energy was checked by itself. Sites differ, and one guest's barriers in one host scatter by a median 60% of their mean."], "members": [{"member": "Li", "r²SCAN": -0.21, "PBEsol": -0.19, "RPBE": -0.14}, {"member": "Be", "note": "The vacancy didn't stay open beside this guest."}, {"member": "B", "note": "The vacancy didn't stay open beside this guest."}, {"member": "Na", "r²SCAN": -0.06, "PBEsol": -0.07, "RPBE": -0.01}, {"member": "Mg", "r²SCAN": -0.12, "PBEsol": -0.1, "RPBE": -0.07}, {"member": "Al", "r²SCAN": -0.19, "PBEsol": -0.14, "RPBE": -0.12}, {"member": "Si", "note": "The guest's places with and without the vacancy are 1.4 Å apart, so the difference between two sites might count as binding."}, {"member": "P", "note": "The guest's places with and without the vacancy are 1.6 Å apart, so the difference between two sites might count as binding."}, {"member": "K", "note": "The guest's places with and without the vacancy are 1.6 Å apart, so the difference between two sites might count as binding."}, {"member": "Ti", "r²SCAN": -0.06, "PBEsol": -0.04, "RPBE": -0.03}, {"member": "V", "r²SCAN": -0.19, "PBEsol": -0.07, "RPBE": -0.1}, {"member": "Cr"}, {"member": "Mn"}, {"member": "Fe"}, {"member": "Co"}, {"member": "Ni", "note": "The vacancy didn't stay open beside this guest."}, {"member": "Cu", "note": "The vacancy didn't stay open beside this guest."}, {"member": "Zn", "r²SCAN": -0.23, "PBEsol": -0.2, "RPBE": -0.15}, {"member": "Ga", "r²SCAN": -0.18, "PBEsol": -0.15, "RPBE": -0.11}, {"member": "Ge", "note": "The guest's places with and without the vacancy are 1.1 Å apart, so the difference between two sites might count as binding."}, {"member": "Y", "r²SCAN": 0.26, "PBEsol": 0.21, "RPBE": 0.22}, {"member": "Zr", "r²SCAN": 0.11, "PBEsol": 0.09, "RPBE": 0.09}, {"member": "Mo", "r²SCAN": -0.14, "PBEsol": -0.13, "RPBE": -0.12}, {"member": "Ru", "note": "The vacancy didn't stay open beside this guest."}, {"member": "Rh", "note": "The vacancy didn't stay open beside this guest."}, {"member": "Ag", "r²SCAN": -0.18, "PBEsol": -0.19, "RPBE": -0.13}, {"member": "In", "r²SCAN": -0.06, "PBEsol": -0.05, "RPBE": -0.01}, {"member": "Sn", "r²SCAN": -0.05, "PBEsol": -0.03, "RPBE": 0.0}, {"member": "Sb", "r²SCAN": -0.02, "PBEsol": 0.01, "RPBE": 0.03}, {"member": "La", "note": "The guest's places with and without the vacancy are 1.5 Å apart, so the difference between two sites might count as binding."}, {"member": "Hf", "r²SCAN": 0.06, "PBEsol": 0.06, "RPBE": 0.06}, {"member": "Ta", "r²SCAN": -0.01, "PBEsol": 0.0, "RPBE": -0.01}, {"member": "W", "r²SCAN": -0.09, "PBEsol": -0.08, "RPBE": -0.07}, {"member": "Re", "note": "The vacancy didn't stay open beside this guest."}, {"member": "Ir", "note": "The vacancy didn't stay open beside this guest."}, {"member": "Pt", "note": "The vacancy didn't stay open beside this guest."}, {"member": "Au", "r²SCAN": -0.22, "PBEsol": -0.22, "RPBE": -0.16}, {"member": "Bi", "r²SCAN": 0.1, "PBEsol": 0.1, "RPBE": 0.13}], "agreement": {"margin": 0.05, "all methods": {"on_each_member's_sign": {"agree": 14, "disagree": 0, "too_close_to_tell": 6}, "on_each_pair's_order": {"agree": 123, "disagree": 0, "too_close_to_tell": 67}}, "PBEsol against r²SCAN": {"on_each_member's_sign": {"agree": 15, "disagree": 0, "too_close_to_tell": 5}, "on_each_pair's_order": {"agree": 129, "disagree": 0, "too_close_to_tell": 61}, "mean_difference": 0.0145, "mean_absolute_difference_as_percent_of_the_mean_size": 18.5, "mean_absolute_difference_in_changes_between_members_as_percent_of_their_mean_size": 22.6}, "RPBE against r²SCAN": {"on_each_member's_sign": {"agree": 14, "disagree": 0, "too_close_to_tell": 6}, "on_each_pair's_order": {"agree": 129, "disagree": 0, "too_close_to_tell": 61}, "mean_difference": 0.039, "mean_absolute_difference_as_percent_of_the_mean_size": 35.4, "mean_absolute_difference_in_changes_between_members_as_percent_of_their_mean_size": 26.2}}}, {"quantity": "the hop's barrier, in eV", "methods_and_checks": ["Plane-wave PAW DFT, on paths that a learned potential proposed, in cells of 100 to 120 atoms that learned potentials quenched. The other methods are single points on them, and PBEsol's and RPBE's are scaled to their own volumes. This missed its check. In 14 cases in glasses of metals alone, changes between guests in the main method's mean activation over the host's own atom were set against those in measured activation energies of diffusion (Hahn et al., 1987; Dörner and Mehrer, 1991; Sharma et al., 1994; Faupel et al., 2003). They were off by a mean of 0.28 eV, or 99% of their measured size, and 3 of the 6 over 0.3 eV had the right sign. No barrier, binding, substitution energy or vacancy's energy was checked by itself. Sites differ, and one guest's barriers in one host scatter by a median 60% of their mean."], "members": [{"member": "Li", "r²SCAN": 0.24, "PBEsol": 0.31, "RPBE": 0.29}, {"member": "Be", "note": "Beside this guest, a host atom (Nb) moved into the vacancy, so the guest doesn't make this hop."}, {"member": "B", "note": "Beside this guest, a host atom (Nb) moved into the vacancy, so the guest doesn't make this hop."}, {"member": "Na", "r²SCAN": 0.19, "PBEsol": 0.24, "RPBE": 0.21}, {"member": "Mg", "r²SCAN": 0.33, "PBEsol": 0.37, "RPBE": 0.36}, {"member": "Al", "r²SCAN": 0.38, "PBEsol": 0.41, "RPBE": 0.37}, {"member": "Si", "r²SCAN": 0.19, "PBEsol": 0.23, "RPBE": 0.18}, {"member": "P", "r²SCAN": 0.2, "PBEsol": 0.25, "RPBE": 0.2}, {"member": "K", "note": "From both sites the guest relaxed to within 1 Å of one place, so it makes no hop between them."}, {"member": "Ti", "r²SCAN": 0.49, "PBEsol": 0.55, "RPBE": 0.51}, {"member": "V", "r²SCAN": 0.65, "PBEsol": 0.75, "RPBE": 0.67}, {"member": "Cr"}, {"member": "Mn"}, {"member": "Fe"}, {"member": "Co"}, {"member": "Ni", "note": "Beside this guest, a host atom (Ni) moved into the vacancy, so the guest doesn't make this hop."}, {"member": "Cu", "note": "Beside this guest, a host atom (Ni) moved into the vacancy, so the guest doesn't make this hop."}, {"member": "Zn", "r²SCAN": 0.34, "PBEsol": 0.41, "RPBE": 0.36}, {"member": "Ga", "r²SCAN": 0.25, "PBEsol": 0.3, "RPBE": 0.27}, {"member": "Ge", "r²SCAN": 0.24, "PBEsol": 0.27, "RPBE": 0.25}, {"member": "Y", "r²SCAN": 0.11, "PBEsol": 0.17, "RPBE": 0.16}, {"member": "Zr", "r²SCAN": 0.44, "PBEsol": 0.5, "RPBE": 0.47}, {"member": "Nb", "r²SCAN": 0.77, "PBEsol": 0.83, "RPBE": 0.78}, {"member": "Mo", "r²SCAN": 1.04, "PBEsol": 1.12, "RPBE": 1.04}, {"member": "Ru", "note": "Beside this guest, a host atom (Ni) moved into the vacancy, so the guest doesn't make this hop."}, {"member": "Rh", "note": "Beside this guest, a host atom (Ni) moved into the vacancy, so the guest doesn't make this hop."}, {"member": "Ag", "r²SCAN": 0.63, "PBEsol": 0.73, "RPBE": 0.63}, {"member": "In", "r²SCAN": 0.37, "PBEsol": 0.41, "RPBE": 0.37}, {"member": "Sn", "r²SCAN": 0.4, "PBEsol": 0.42, "RPBE": 0.4}, {"member": "Sb", "r²SCAN": 0.41, "PBEsol": 0.44, "RPBE": 0.44}, {"member": "La", "note": "From both sites the guest relaxed to within 1 Å of one place, so it makes no hop between them."}, {"member": "Hf", "r²SCAN": 0.54, "PBEsol": 0.59, "RPBE": 0.55}, {"member": "Ta", "r²SCAN": 0.86, "PBEsol": 0.91, "RPBE": 0.85}, {"member": "W", "r²SCAN": 1.04, "PBEsol": 1.07, "RPBE": 0.99}, {"member": "Re", "note": "Beside this guest, a host atom (Ni) moved into the vacancy, so the guest doesn't make this hop."}, {"member": "Ir", "note": "Beside this guest, a host atom (Ni) moved into the vacancy, so the guest doesn't make this hop."}, {"member": "Pt", "note": "Beside this guest, a host atom (Ni) moved into the vacancy, so the guest doesn't make this hop."}, {"member": "Au", "r²SCAN": 0.74, "PBEsol": 0.83, "RPBE": 0.74}, {"member": "Bi", "r²SCAN": 0.34, "PBEsol": 0.36, "RPBE": 0.37}], "agreement": {"margin": 0.05, "all methods": {"on_each_member's_sign": {"agree": 24, "disagree": 0}, "on_each_pair's_order": {"agree": 233, "disagree": 0, "too_close_to_tell": 43}}, "PBEsol against r²SCAN": {"on_each_member's_sign": {"agree": 24, "disagree": 0}, "on_each_pair's_order": {"agree": 237, "disagree": 0, "too_close_to_tell": 39}, "mean_difference": 0.0533, "mean_absolute_difference_as_percent_of_the_mean_size": 11.4, "mean_absolute_difference_in_changes_between_members_as_percent_of_their_mean_size": 8.8}, "RPBE against r²SCAN": {"on_each_member's_sign": {"agree": 24, "disagree": 0}, "on_each_pair's_order": {"agree": 235, "disagree": 0, "too_close_to_tell": 41}, "mean_difference": 0.0112, "mean_absolute_difference_as_percent_of_the_mean_size": 3.8, "mean_absolute_difference_in_changes_between_members_as_percent_of_their_mean_size": 7.9}}}, {"quantity": "the energy of forming the vacancy beside the guest and making the hop, over that for the host's own atom, in eV", "methods_and_checks": ["Plane-wave PAW DFT, on paths that a learned potential proposed, in cells of 100 to 120 atoms that learned potentials quenched. The other methods are single points on them, and PBEsol's and RPBE's are scaled to their own volumes. This missed its check. In 14 cases in glasses of metals alone, changes between guests in the main method's mean activation over the host's own atom were set against those in measured activation energies of diffusion (Hahn et al., 1987; Dörner and Mehrer, 1991; Sharma et al., 1994; Faupel et al., 2003). They were off by a mean of 0.28 eV, or 99% of their measured size, and 3 of the 6 over 0.3 eV had the right sign. No barrier, binding, substitution energy or vacancy's energy was checked by itself. Sites differ, and one guest's barriers in one host scatter by a median 60% of their mean."], "members": [{"member": "Li", "r²SCAN": -0.32, "PBEsol": -0.33, "RPBE": -0.35}, {"member": "Be", "note": "Beside this guest, a host atom (Nb) moved into the vacancy, so the guest doesn't make this hop."}, {"member": "B", "note": "Beside this guest, a host atom (Nb) moved into the vacancy, so the guest doesn't make this hop."}, {"member": "Na", "r²SCAN": -0.51, "PBEsol": -0.53, "RPBE": -0.56}, {"member": "Mg", "r²SCAN": -0.32, "PBEsol": -0.36, "RPBE": -0.35}, {"member": "Al", "r²SCAN": -0.21, "PBEsol": -0.29, "RPBE": -0.29}, {"member": "Si", "note": "The guest's places with and without the vacancy are 1.4 Å apart, so the difference between two sites might count as binding."}, {"member": "P", "note": "The guest's places with and without the vacancy are 1.6 Å apart, so the difference between two sites might count as binding."}, {"member": "K", "note": "From both sites the guest relaxed to within 1 Å of one place, so it makes no hop between them."}, {"member": "Ti", "r²SCAN": -0.21, "PBEsol": -0.25, "RPBE": -0.24}, {"member": "V", "r²SCAN": 0.07, "PBEsol": -0.01, "RPBE": -0.01}, {"member": "Cr"}, {"member": "Mn"}, {"member": "Fe"}, {"member": "Co"}, {"member": "Ni", "note": "Beside this guest, a host atom (Ni) moved into the vacancy, so the guest doesn't make this hop."}, {"member": "Cu", "note": "Beside this guest, a host atom (Ni) moved into the vacancy, so the guest doesn't make this hop."}, {"member": "Zn", "r²SCAN": -0.2, "PBEsol": -0.23, "RPBE": -0.27}, {"member": "Ga", "r²SCAN": -0.34, "PBEsol": -0.38, "RPBE": -0.4}, {"member": "Ge", "note": "The guest's places with and without the vacancy are 1.1 Å apart, so the difference between two sites might count as binding."}, {"member": "Y", "r²SCAN": -0.92, "PBEsol": -0.88, "RPBE": -0.84}, {"member": "Zr", "r²SCAN": -0.45, "PBEsol": -0.43, "RPBE": -0.4}, {"member": "Mo", "r²SCAN": 0.41, "PBEsol": 0.41, "RPBE": 0.38}, {"member": "Ru", "note": "Beside this guest, a host atom (Ni) moved into the vacancy, so the guest doesn't make this hop."}, {"member": "Rh", "note": "Beside this guest, a host atom (Ni) moved into the vacancy, so the guest doesn't make this hop."}, {"member": "Ag", "r²SCAN": 0.04, "PBEsol": 0.09, "RPBE": -0.02}, {"member": "In", "r²SCAN": -0.34, "PBEsol": -0.37, "RPBE": -0.4}, {"member": "Sn", "r²SCAN": -0.33, "PBEsol": -0.39, "RPBE": -0.39}, {"member": "Sb", "r²SCAN": -0.34, "PBEsol": -0.4, "RPBE": -0.37}, {"member": "La", "note": "From both sites the guest relaxed to within 1 Å of one place, so it makes no hop between them."}, {"member": "Hf", "r²SCAN": -0.29, "PBEsol": -0.31, "RPBE": -0.28}, {"member": "Ta", "r²SCAN": 0.11, "PBEsol": 0.08, "RPBE": 0.08}, {"member": "W", "r²SCAN": 0.35, "PBEsol": 0.31, "RPBE": 0.29}, {"member": "Re", "note": "Beside this guest, a host atom (Ni) moved into the vacancy, so the guest doesn't make this hop."}, {"member": "Ir", "note": "Beside this guest, a host atom (Ni) moved into the vacancy, so the guest doesn't make this hop."}, {"member": "Pt", "note": "Beside this guest, a host atom (Ni) moved into the vacancy, so the guest doesn't make this hop."}, {"member": "Au", "r²SCAN": 0.19, "PBEsol": 0.22, "RPBE": 0.13}, {"member": "Bi", "r²SCAN": -0.53, "PBEsol": -0.57, "RPBE": -0.55}], "agreement": {"margin": 0.05, "all methods": {"on_each_member's_sign": {"agree": 18, "disagree": 0, "too_close_to_tell": 2}, "on_each_pair's_order": {"agree": 151, "disagree": 0, "too_close_to_tell": 39}}, "PBEsol against r²SCAN": {"on_each_member's_sign": {"agree": 18, "disagree": 0, "too_close_to_tell": 2}, "on_each_pair's_order": {"agree": 157, "disagree": 0, "too_close_to_tell": 33}, "mean_difference": -0.024, "mean_absolute_difference_as_percent_of_the_mean_size": 11.7, "mean_absolute_difference_in_changes_between_members_as_percent_of_their_mean_size": 11.6}, "RPBE against r²SCAN": {"on_each_member's_sign": {"agree": 18, "disagree": 0, "too_close_to_tell": 2}, "on_each_pair's_order": {"agree": 153, "disagree": 0, "too_close_to_tell": 37}, "mean_difference": -0.035, "mean_absolute_difference_as_percent_of_the_mean_size": 15.1, "mean_absolute_difference_in_changes_between_members_as_percent_of_their_mean_size": 11.8}}}]}